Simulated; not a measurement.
{"formula": "Cu2CoO3", "space_group": "Pmmn", "property": "refractive index and optical absorption", "method": {"name": "r²SCAN+U by independent particles, moved to HSE06's gap, without excitons, local fields, phonons or spin–orbit coupling", "program": "dft", "known_error": "We have no test on magnets, and in our tests on 54 other crystals with direct gaps over 1.2 eV, it missed the refractive index measured below the gap by 3% on average."}, "notes": ["The onsets share the error of HSE06's gap. In our tests on 44 magnetic insulators of 3d metals, HSE06 missed the measured gap, mostly an edge of absorption, by 0.7 eV on average, and was usually too wide.", "The remaining notes are on the crystal's structure and ground state.", "r²SCAN binds monovalent Cu in oxides too weakly against divalent Cu and the metal, by about 0.1 eV for each Cu atom in our test against measurement. So it makes Cu₂O unstable against CuO and Cu, though the real one is stable.", "A non-collinear magnetic order, of which none was calculated, may be lower.", "r²SCAN+U can choose the wrong magnetic order, or give one to a crystal that really has none."], "caution": "Some of these results are doubtful; see the notes after them.", "values": {"refractive_index_at_long_wavelengths": 2.5, "electronic_permittivity": 6.27, "refractive_index_at_589_nm": 2.73, "refractive_index_at_589_nm_by_polarisation": {"along a": 3.34, "along b": 2.48, "along c": 2.23}, "birefringence_at_long_wavelengths": 0.802, "birefringence_at_589_nm": 1.103, "abbe_number": 7.8, "onset_of_direct_absorption_at_1_per_μm_eV": 3.33, "onset_above_band_gap_eV": 0.16, "onset_of_direct_absorption_at_10_per_μm_eV": 3.41, "direct_absorption_at_589_nm_per_μm": 0, "efficiency_of_an_ideal_solar_cell_0.5_μm_thick_by_direct_absorption_percent": 2.0}, "structure": {"origin_choice": 2, "cell": {"a": 3.939, "b": 9.548, "c": 3.236}, "sites": [["Cu", "4e", 0.25, 0.5845, 0.1773], ["Co", "2a", 0.25, 0.25, 0.3353], ["O", "2b", 0.25, 0.75, 0.5088], ["O", "4e", 0.25, 0.0922, 0.8829]], "relaxed_in": "r²SCAN+U (U = 2.3 eV on Co)", "starting_structure": "a measured one from the Crystallography Open Database"}, "ground_state": {"method": "r²SCAN+U", "program": "dft", "energy_above_hull_meV_per_atom": 43, "magnetic_order": "antiferromagnetic"}, "notes_on_the_results": {"notes": ["Every transition is moved up by 2.09 eV, which makes the least direct gap 3.33 eV, as in HSE06. The band gap in HSE06 is 3.17 eV, and without phonons nothing is absorbed between the two.", "The transition across r²SCAN+U's least direct gap is forbidden or nearly so: its Kane energy 2|p|²/m is under 0.01 eV. The first transition at that point whose mean Kane energy is 1 eV or more lies 0.27 eV higher. But absorption is strong just above that gap, so the transition across the least direct gap doesn't describe the edge.", "Some polarisation reaches 1 per μm at 3.33 eV, and at 3.47 eV all of them do, a spread of 0.14 eV. By axis, it is first reached at 3.33 eV along a, 3.40 eV along b and 3.47 eV along c.", "Up to 10 eV, the mean ε₂, smoothed, has peaks of 19 at 3.6 eV, 8.1 at 4.4 eV and 3.7 at 7.4 eV.", "Sunlight (AM1.5G) offers 1.2 mA/cm² above the band gap of 3.17 eV, of which a film 500 nm thick on a mirror, with no reflection at its front, absorbs 0.8 by direct transitions. With only the radiative loss of a perfect absorber with that gap, a film's efficiency would be 2.0%. That is as uncertain as the absorption near the edge.", "The shift exceeds the gap that it corrects, so the strength of the absorption near the edge is uncertain. Where that absorption is strong, the index is uncertain too, even at long wavelengths. In a magnet one shift for all transitions is crude, and those within an ion's own shell, which colour many such crystals, are missing.", "The order of its spins splits polarisations that the given structure makes alike, so the spread of the onsets is unsure, and the birefringence may owe something to that order.", "The remaining notes are on the crystal's structure and ground state.", "The crystal has moments on Cu, which has no U, and in our tests on such compounds the gap in r²SCAN+U was typically a third of HSE06's."]}, "run_times": {"this_property": ["HSE06 single point with band energies (24 atoms, 30 k-points, bands at 4 k-points, spin-polarised): 49 s on 16 vCPUs (AMD EPYC).", "r²SCAN+U single point with independent-particle optics, 2 runs (24 atoms, 144 k-points, spin-polarised): 49 s (1 k-point for the optics, 50 empty bands) and 19 min (79 empty bands) on 16 vCPUs (AMD EPYC).", "Together these used 5.6 vCPU-hours."]}}